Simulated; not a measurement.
{"formula": "ThIn", "space_group": "Pbcm", "property": "Bader charges", "method": {"name": "r²SCAN, with Bader's analysis of the density", "program": "our DFT code", "known_error": "In our tests on over 100 crystals, our DFT code's and VASP's mean charges of an element differed by 0.01 e in the median, and by about 0.3 e at most, in perchlorates, where our DFT code's match a calculation with all the electrons."}, "notes": ["Sites are numbered by element in the order of the structure's list, and are given only where an element's atoms differ by 0.05 e or more.", "A Bader charge is not an oxidation state: in a salt it's usually smaller, and in an alloy it also counts how the atoms share the space.", "Our own script averages the atoms' charges, and gives any maximum of the density on a bond between two like atoms of a non-metal or metalloid to those atoms.", "Electrons between the atoms, as in an electride, count as an atom's unless the density has a maximum there.", "The values leave out spin–orbit coupling."], "values": {"mean_charges_e": {"Th": 1.13, "In": -1.13}, "charges_of_unlike_sites_e": {"Th1": 0.78, "Th2": 1.26, "Th3": 1.35, "In1": -0.91, "In2": -1.39, "In3": -1.09}, "mean_basin_volumes_Å3": {"Th": 28.5, "In": 30.5}}, "structure": {"cell": {"a": 10.882, "b": 9.996, "c": 6.51}, "sites": [["Th", "4c", 0.1121, 0.25, 0], ["Th", "4d", 0.1913, 0.6303, 0.25], ["Th", "4d", 0.3826, 0.032, 0.25], ["In", "4c", 0.5685, 0.25, 0], ["In", "4d", 0.0907, 0.9476, 0.25], ["In", "4d", 0.3567, 0.3692, 0.25]], "relaxed_in": "r²SCAN", "starting_structure": "a measured one from the Crystallography Open Database"}, "ground_state": {"method": "r²SCAN", "program": "our DFT code", "energy_above_hull_meV_per_atom": 0, "magnetic_order": "none"}, "run_times": {"this_property": ["Our DFT code, r²SCAN single point with Bader charges (24 atoms, 144 k-points): 41 s on 16 vCPUs (AMD EPYC)."]}}